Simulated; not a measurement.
{"formula": "LiCo2Cl6", "space_group": "C2/c", "property": "orbital make-up of the electronic states", "method": {"name": "r²SCAN+U+rVV10 (U = 2.3 eV on Co), with Löwdin's projections of the states", "program": "our DFT code", "known_error": "In our tests on eleven compounds of Cr to Ni, VASP's U, which acts on other orbitals than our DFT code's, gave the d states 1 to 9 points more of the valence edge, in one made the lowest empty state another band's, and moved the d states' centre up by up to 0.4 eV and the anion's p down by up to 0.6 in the five where those were compared, while another choice of orbitals often changes a share by 10 to 60% of itself."}, "notes": ["Our DFT code projects the states on free atoms' orbitals, made orthogonal by Löwdin's method, and our own script averages over energy, so counts and shares are approximate.", "A shell's centre is the mean energy of the middle 80% of its filled states, over all its element's atoms, and its marks are the means around their 10% and 90% points. Its count includes its share of the bonds, so a formally empty shell has one too.", "Energies are from the Fermi level, and states are counted down to −12 eV, or −17 for Cl 3p. A shell may have gaps between its marks, so its centre is a mean and needn't be a level. Weight in a distant band can pull a mark far out, and the centre too.", "The U lowers the filled states of the shell that it acts on and raises the empty ones, so these figures depend on its size.", "Densities of states are of both spins, and are converged to about 5%, except beside narrow peaks and in dips. Those at the Fermi level are averaged over about 0.1 eV, so beside a steep edge they take in its tail.", "The rest of the states lies in shells that aren't named, such as most elements' outer s, or in no orbital, as between the atoms. Most metals' empty p shells aren't projected on, so their neighbours' counts and shares take in part of that weight.", "The remaining notes are on the crystal's structure and ground state.", "r²SCAN+U+rVV10 can choose the wrong magnetic order, or give one to a crystal that really has none."], "caution": "The crystal's structure or ground state is in some doubt; see the notes after the results.", "values": {"filled_shells": {"Co 3d": {"electrons_per_atom": 7.1, "centre_eV": -3.58, "lower_mark_eV": -5.3, "upper_mark_eV": -0.8}, "Cl 3p": {"electrons_per_atom": 5.5, "centre_eV": -1.99, "lower_mark_eV": -4.1, "upper_mark_eV": -0.6}}, "states_at_the_fermi_level_per_eV_per_atom": 0.4, "mean_states_per_eV_per_atom_in_ranges_from_the_fermi_level": {"−1.5 to 0 eV": 1.19, "−0.3 to 0 eV": 0.69, "0 to 0.3 eV": 0.37, "0 to 1.5 eV": 0.074}, "shares_at_the_fermi_level_percent": {"Cl 3p": 61, "Co 3d": 39, "the rest": 1}, "states_at_the_fermi_level_per_eV_per_atom_of_its_element": {"Co 3d": 0.7, "Cl 3p": 0.36}}, "structure": {"cell": {"a": 11.942, "b": 10.868, "c": 6.383, "beta": 99.92}, "sites": [["Li", "4e", 0, 0.0948, 0.25], ["Co", "8f", 0.1948, 0.4111, 0.3078], ["Cl", "8f", 0.1171, 0.083, 0.6188], ["Cl", "8f", 0.1288, 0.248, 0.1276], ["Cl", "8f", 0.1271, 0.4183, 0.6185]], "relaxed_in": "r²SCAN+U+rVV10 (U = 2.3 eV on Co)", "starting_structure": "a calculated one from the Alexandria database"}, "ground_state": {"method": "r²SCAN+U+rVV10", "program": "our DFT code", "energy_above_hull_meV_per_atom": 122, "magnetic_order": "antiferromagnetic"}, "notes_on_the_results": {"notes": ["Within 1.5 eV of the Fermi level the density of states, per eV and atom and averaged over about 0.1 eV, is highest (1.68) at −0.90 eV. Within 1.5 eV of the Fermi level it is lowest (0.000) at +1.45 eV.", "The remaining notes are on the crystal's structure and ground state.", "The crystal's relaxation moved far from the starting structure.", "The electrons with a U may settle in several states, and this is the lowest that a search found in this cell.", "The crystal comes out as a metal with its U, which suits insulators: a U favours moments, and an order of charges or orbitals that would open a gap can be missed."]}, "run_times": {"this_property": ["Our DFT code, r²SCAN+U+rVV10 single point with density of states (36 atoms, 72 k-points, 396-point k-mesh for the density of states, spin-polarised): 2.7 min on 16 vCPUs (AMD EPYC)."]}}